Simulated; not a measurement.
{"formula": "TiV3Te8", "space_group": "R-3m", "property": "band gap", "method": {"name": "HSE06, without phonons or spin–orbit coupling", "program": "dft", "known_error": "In our tests HSE06 left no gap in two magnets that are measured to have one of about 1 eV or more."}, "notes": ["The calculation keeps the crystal's symmetry, so it could miss a gap that needs orbitals or charges to order, or atoms to pair.", "The remaining notes are on the crystal's structure and ground state.", "r²SCAN+rVV10 can give a metal moments that are too large, or that the real one lacks, and can choose the wrong order."], "caution": "The crystal's structure or ground state is in some doubt; see the notes after the results.", "structure": {"cell": {"a": 7.338, "c": 20.821}, "sites": [["Ti", "3a", 0, 0, 0], ["V", "9e", 0.5, 0, 0], ["Te", "6c", 0, 0, 0.2517], ["Te", "18h", 0.1658, 0.8342, 0.5837]], "relaxed_in": "r²SCAN+rVV10", "starting_structure": "a calculated one from the Alexandria database"}, "values": {"band_gap_eV": 0.0}, "ground_state": {"method": "r²SCAN+rVV10", "program": "dft", "energy_above_hull_meV_per_atom": 78, "band_gap_eV": 0.0, "band_gap_with_spin_orbit_eV": 0.0, "magnetic_order": "ferromagnetic", "kind_of_order_is_decided_in_this_method": false}, "notes_on_the_results": {"notes": ["Neither spin has a gap at the Fermi level in HSE06.", "The remaining notes are on the crystal's structure and ground state.", "The crystal's relaxation began in space group C2/m with 12 atoms in the primitive cell, and ended within 0.03 Å of the higher symmetry of space group R-3m.", "The magnetic order is undecided, since the lowest states are too close to rank with confidence."]}, "run_times": {"this_property": ["HSE06 single point with band energies (12 atoms, 48 k-points, bands at 11 k-points, spin-polarised): 3.0 min on 16 vCPUs (AMD EPYC).", "HSE06 single point with band energies (12 atoms, 48 k-points, bands at 11 k-points, spin-polarised): 1.8 min on 32 vCPUs (AMD EPYC).", "PBEsol+U single point, 6 runs (12 atoms, 2×2×2 k-mesh, spin-polarised): 13 to 17 s each on 4 vCPUs (AMD EPYC), summing to 88 s.", "PBEsol+U search for the lowest filling of the orbitals (12 atoms, 2×2×2 k-mesh, spin-polarised, light settings): 4.0 min on 4 vCPUs (AMD EPYC).", "Together these used 2.1 vCPU-hours."]}}